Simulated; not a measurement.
{"formula": "POBr3", "space_group": "Pnma", "property": "effective masses", "method": {"name": "r²SCAN+rVV10 without spin–orbit coupling or phonons, as the bare bands' conductivity masses, averaged over each edge's carriers at 300 K", "program": "The DFT code and BoltzTraP2 26.3.1", "known_error": "We have no test on crystals of molecules, whose masses depend strongly on the functional, and whose real carriers often hop as small polarons."}, "notes": ["A carrier's mass is the harmonic mean over directions.", "The distance to the next band is the least at one k-point, among the states within 0.1 eV of the edge.", "Coordinates of k are in the reciprocal axes of the conventional cell.", "The remaining notes are on the crystal's structure and ground state.", "In a crystal of molecules, the gap in r²SCAN+rVV10 was typically 35 to 45% narrower than by G₀W₀ in our tests."], "structure": {"cell": {"a": 9.135, "b": 9.71, "c": 6.143}, "sites": [["P", "4c", 0.1954, 0.25, 0.1316], ["O", "4c", 0.3406, 0.25, 0.0292], ["Br", "4c", 0.0186, 0.25, 0.8949], ["Br", "8d", 0.1574, 0.0716, 0.3389]], "relaxed_in": "r²SCAN+rVV10", "starting_structure": "a measured one from the Crystallography Open Database"}, "values": {"electron_mass_mₑ": 1.3, "electron_masses_by_direction_mₑ": {"along b": 0.92, "along c": 1.2, "along a": 2.6}, "electron_density_of_states_mass_mₑ": 1.9, "effective_density_of_conduction_states_at_300_K_per_cm3": 6.4e+19, "conduction_bottom_at": "Γ", "distance_to_the_next_conduction_band_eV": 0.0, "hole_mass_mₑ": 2.3, "hole_masses_by_direction_mₑ": {"along b": 1.1, "along c": 4.3, "along a": 9.9}, "hole_density_of_states_mass_mₑ": 4.3, "effective_density_of_valence_states_at_300_K_per_cm3": 2.2e+20, "valence_top_at": "near k = (0, 0, 0.26)", "distance_to_the_next_valence_band_eV": 0.0}, "ground_state": {"method": "r²SCAN+rVV10", "program": "dft", "energy_above_hull_meV_per_atom": 3, "magnetic_order": "none"}, "notes_on_the_results": {"notes": ["The remaining notes are on the crystal's structure and ground state.", "Its volume ends 6% smaller than in the measured structure from which it began. The calculation leaves out thermal and zero-point expansion."]}, "run_times": {"this_property": ["r²SCAN+rVV10 single point with band energies, 6 runs (20 atoms, 16 k-points): from 8 s (bands at 30 k-points) to 33 s (bands at 320 k-points) on 16 vCPUs (AMD EPYC), summing to 2.1 min.", "BoltzTraP2, band interpolation and Boltzmann transport (20 atoms, 12 bands, 455 irreducible k-points): 10 s on 4 vCPUs (AMD EPYC).", "Together these used 34 vCPU-minutes."]}}